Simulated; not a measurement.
{"formula": "Rb3WF7", "space_group": "P4/mbm", "property": "magnetic ground state among collinear orders", "method": {"name": "r²SCAN+U (U = 3 eV on W)", "program": "dft", "known_error": "On oxides and halides with a U in our tests, it told rightly whether a magnet has a net moment or is an antiferromagnet in 158 of 184, missed measured ordered moments by 0.3 μB on average, and gave an order to 10 of 11 that really have none. Its competing phases and elements may have used any of our builds. Put on one zero, their energies agreed within 0.13 meV per atom in nine of ten, but about one magnetic run in fifty ended in another state."}, "notes": ["The moments are spins alone, and a site's is that within a sphere whose radius is about 0.4 of its atom's shortest bond. That holds only a third to three quarters of a 4d or 5d ion's spin.", "A label such as F3 counts that element's sites, in the structure's order.", "The values with spin–orbit coupling rest on a further run, with no atom moved and the spins started along c. All the others leave it out.", "The gap in r²SCAN+U may be too narrow, but a U on Mo or W can also open a gap in a crystal that is really a metal.", "The magnetic orders were compared without spin–orbit coupling, which is strong on W, and can change which is lowest."], "caution": "Some of these results are doubtful; see the notes after them.", "structure": {"cell": {"a": 8.046, "c": 6.24}, "sites": [["Rb", "2a", 0, 0, 0], ["Rb", "4h", 0.1898, 0.6898, 0.5], ["W", "2d", 0, 0.5, 0], ["F", "2b", 0, 0, 0.5], ["F", "4g", 0.1718, 0.6718, 0], ["F", "8k", 0.387, 0.887, 0.2421]], "relaxed_in": "r²SCAN+U (U = 3 eV on W)", "starting_structure": "a calculated one from the Alexandria database"}, "values": {"magnetic_order": "ferromagnetic", "kind_of_order_is_decided_in_this_method": false, "net_moment_μB_per_formula_unit": 2.0, "magnetisation_T": 0.12, "site_moments_μB": {"W": 0.91, "F3": 0.03}, "with_spin_orbit": {"sizes_of_spin_moments_μB": {"W": 0.89}, "net_spin_moment_μB_per_formula_unit": 1.94}, "without_it_on_the_same_k_points": {"sizes_of_spin_moments_μB": {"W": 0.92}, "net_spin_moment_μB_per_formula_unit": 2.0}, "list_of_orders": [{"order": "spins opposed in all of the W–W pairs at 5.69 Å and all at 6.24 Å", "energy_meV_per_magnetic_atom": -0.3}, {"order": "spins opposed in half of the W–W pairs at 5.69 Å and all at 6.24 Å", "energy_meV_per_magnetic_atom": -0.2}, {"order": "spins opposed in none of the W–W pairs at 5.69 Å and all at 6.24 Å", "energy_meV_per_magnetic_atom": -0.2}, {"order": "spins opposed in all of the W–W pairs at 5.69 Å and none at 6.24 Å", "energy_meV_per_magnetic_atom": -0.1}, {"order": "parallel spins", "energy_meV_per_magnetic_atom": 0}]}, "ground_state": {"method": "r²SCAN+U", "program": "dft", "energy_above_hull_meV_per_atom": 14}, "notes_on_the_results": {"notes": ["By their coarse meshes of k-points, the list's energies can be several meV off.", "The lowest orders that were compared lie within 1 meV per magnetic atom of each other, so in this method the crystal would order only below about 10 K, if at all, unless other pairs of spins couple more strongly.", "The magnetic order is undecided, since the lowest states are too close to rank with confidence. One of them has opposed spins and no net moment, and the values are for another.", "No state is clearly lower than this one, of those found from seven collinear starts. The list's distances and energies, per W, are from rougher runs with fewer k-points, on the structure relaxed from parallel spins. With the two compared states relaxed and with the full k-points, the lowest of them lies 0.1 meV per W below this state, which is too little to count. In the rougher runs, an opposed order at −0.3 meV per W has a gap in r²SCAN+U that is 0.06 eV wider than parallel spins'. The list leaves out further states, from 0.0 up.", "The electrons with a U may settle in several states, and this is the lowest that a search found in this cell."]}}